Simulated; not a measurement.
{"series": "Capture at the levels of Pd_Zn in wurtzite ZnO", "what_changes": "the charge", "about": "These values are gathered from the members' own records, and the series may have further members that aren't given here. A pair of members is compared in the methods that have both. The methods disagree on it if two put it in opposite orders, each by more than any stated margin, and it's otherwise too close to tell if one is within that margin. Signs are counted likewise. A percentage is null where the mean size is within the margin. Agreement between methods doesn't show that they're right.", "quantities": [{"quantity": "the level above the valence band, in eV", "methods_and_checks": ["DFT, in supercells of 120 to 224 sites, with the screened hybrid HSE06, r²SCAN with 1/ε∞ of exact exchange (DD-r²SCAN), the middle-range hybrid HISS and plain r²SCAN. Each has its own band edges and its own curves, along the line between the two charges' minima. A small v is a vacancy. HSE06's levels passed their lab check, missing 55 measured ones, mostly in Si, Ge and GaN, by 0.13 eV on average (10% of the gap), while HISS's and r²SCAN's failed it. HSE06's differences within a host missed by 0.14 eV, nearly their own mean size, its only three in oxides were about 0.4 eV too shallow, and no gate oxide or silicon nitride was checked."], "members": [{"member": "(+2/+1)", "note": "Its own record has further notes. It's outside the gap in r²SCAN.", "DD-r²SCAN": 0.3, "HISS": 0.3, "r²SCAN": -0.52}, {"member": "(+1/0)", "HSE06": 1.16, "DD-r²SCAN": 1.49, "HISS": 1.37, "r²SCAN": 0.51}, {"member": "(0/-1)", "note": "It's outside the gap in r²SCAN.", "HSE06": 2.44, "DD-r²SCAN": 2.94, "HISS": 2.96}]}, {"quantity": "the mean of the two charges' relaxation energies, in eV", "methods_and_checks": ["DFT, in supercells of 120 to 224 sites, with the screened hybrid HSE06, r²SCAN with 1/ε∞ of exact exchange (DD-r²SCAN), the middle-range hybrid HISS and plain r²SCAN. Each has its own band edges and its own curves, along the line between the two charges' minima. A small v is a vacancy. These missed their lab check: 20 in HSE06, mostly in GaN, were too large by 0.17 eV on average (53% of their mean), as an offset and not a factor, though changes within a host were good to 28%."], "members": [{"member": "(+2/+1)", "note": "Its own record has further notes. HSE06's, DD-r²SCAN's, HISS's and r²SCAN's rest on an extended curve.", "HISS": 1.67}, {"member": "(+1/0)", "HSE06": 0.79, "DD-r²SCAN": 0.83, "HISS": 0.88, "r²SCAN": 0.63}, {"member": "(0/-1)", "note": "HSE06's rests on an extended curve. In r²SCAN the relaxation energy of Pd_Zn(-1) is from a calculated point that the curves leave out, where the carrier has partly spread.", "HSE06": 1.06, "DD-r²SCAN": 1.08, "HISS": 1.12, "r²SCAN": 0.8}]}, {"quantity": "the classical barrier to capturing an electron, in eV, where the level is in the gap and the curves give one under 2.5", "methods_and_checks": ["DFT, in supercells of 120 to 224 sites, with the screened hybrid HSE06, r²SCAN with 1/ε∞ of exact exchange (DD-r²SCAN), the middle-range hybrid HISS and plain r²SCAN. Each has its own band edges and its own curves, along the line between the two charges' minima. A small v is a vacancy. These missed their lab check: half of 16 in HSE06 were 0.12 to 2.3 eV where the measured activation energy is under 0.09, so a high one doesn't show that the real capture is slow."], "members": [{"member": "(+2/+1)", "note": "Its own record has further notes."}, {"member": "(+1/0)", "note": "HSE06's, DD-r²SCAN's, HISS's and r²SCAN's rest on an extended curve.", "r²SCAN": 0.0}, {"member": "(0/-1)", "HISS": 0.09}]}, {"quantity": "the classical barrier to capturing a hole, in eV, where the level is in the gap and the curves give one under 2.5", "methods_and_checks": ["DFT, in supercells of 120 to 224 sites, with the screened hybrid HSE06, r²SCAN with 1/ε∞ of exact exchange (DD-r²SCAN), the middle-range hybrid HISS and plain r²SCAN. Each has its own band edges and its own curves, along the line between the two charges' minima. A small v is a vacancy. These missed their lab check: half of 16 in HSE06 were 0.12 to 2.3 eV where the measured activation energy is under 0.09, so a high one doesn't show that the real capture is slow."], "members": [{"member": "(+2/+1)", "note": "Its own record has further notes."}, {"member": "(+1/0)", "HSE06": 0.06, "r²SCAN": 0.0}, {"member": "(0/-1)", "note": "DD-r²SCAN's rests on an extended curve."}]}]}